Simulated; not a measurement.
{"formula": "SmB3O6", "space_group": "C2/c", "property": "orbital make-up of the electronic states", "method": {"name": "r²SCAN, with Löwdin's projections of the states", "program": "our DFT code", "known_error": "In our tests on 61 crystals, our DFT code and VASP agreed within 0.05 eV on a centre and 1 point on a share nine times in ten, but another choice of orbitals often changes a share by 10 to 60% of itself, and typically moves a centre by 0.1 eV, or by 0.3 for an early metal's d and 0.7 for a metal's p."}, "notes": ["Our DFT code projects the states on free atoms' orbitals, made orthogonal by Löwdin's method, and our own script averages over energy, so counts and shares are approximate.", "A shell's centre is the mean energy of the middle 80% of its filled states, over all its element's atoms, and its marks are the means around their 10% and 90% points. Its count includes its share of the bonds, so a formally empty shell has one too.", "What a shell has below the lowest energy that is counted, as in the 2s bands of N, O and F, is left out, so its count can be short.", "Energies are from the valence-band top, and states are counted down to −12 eV. A shell may have gaps between its marks, so its centre is a mean and needn't be a level. Weight in a distant band can pull a mark far out, and the centre too.", "The shares of the highest filled and the lowest empty state are means over any states that are degenerate with them. Those within 0.3 eV can differ, since a flatter band nearby can outweigh that state.", "The rest of the states lies in shells that aren't named, such as most elements' outer s, or in no orbital, as between the atoms. Most metals' empty p shells aren't projected on, so their neighbours' counts and shares take in part of that weight.", "The d shell of Sm is wide enough to take in part of the neighbours' states, so its weight in the filled states can be too high.", "The remaining notes are on the crystal's structure and ground state.", "A real form can lie above another if it is made at high pressure or temperature. DFT can also misrank two forms, as r²SCAN puts rutile above anatase, and hcp Co above bcc.", "Sm is calculated as trivalent, with its 4f electrons held in the core, so their moment and levels are left out. Its PAW file is pslibrary's, regenerated with an added f projector that was set by agreement with VASP.", "Sm's empty 4f level may really lie below the conduction band, and narrow the gap.", "The gap in r²SCAN is usually too narrow, unless a real 4f level lies inside it."], "caution": "The crystal's structure or ground state is in some doubt; see the notes after the results.", "structure": {"cell": {"a": 9.711, "b": 8.047, "c": 6.284, "beta": 126.3}, "sites": [["Sm", "4e", 0, 0.1995, 0.25], ["B", "4e", 0, 0.7796, 0.25], ["B", "8f", 0.2251, 0.4347, 0.0864], ["O", "8f", 0.1051, 0.1104, 0.7092], ["O", "8f", 0.1018, 0.3127, 0.9945], ["O", "8f", 0.2003, 0.4092, 0.503]], "relaxed_in": "r²SCAN", "starting_structure": "a measured one from the Crystallography Open Database"}, "values": {"filled_shells": {"Sm 5d": {"electrons_per_atom": 1.1, "centre_eV": -3.13, "lower_mark_eV": -5.8, "upper_mark_eV": -1.1}, "B 2p": {"electrons_per_atom": 1.1, "centre_eV": -5.43, "lower_mark_eV": -8.3, "upper_mark_eV": -2.4}, "O 2p": {"electrons_per_atom": 4.9, "centre_eV": -3.18, "lower_mark_eV": -7.3, "upper_mark_eV": -0.8}}, "shares_within_0.3_eV_of_the_valence_band_top_percent": {"O 2p": 97, "Sm 5d": 1, "B 2p": 1, "the rest": 2}, "shares_within_0.3_eV_of_the_conduction_band_bottom_percent": {"Sm 5d": 52, "B 2p": 34, "O 2p": 7, "the rest": 7}, "shares_of_the_highest_filled_state_percent": {"O 2p": 98, "the rest": 1}, "shares_of_the_lowest_empty_state_percent": {"Sm 5d": 58, "B 2p": 30, "O 2p": 5, "the rest": 6}}, "ground_state": {"method": "r²SCAN", "program": "our DFT code", "energy_above_hull_meV_per_atom": 17, "magnetic_order_without_4f_moments": "none"}, "notes_on_the_results": {"notes": ["The remaining notes are on the crystal's structure and ground state.", "The crystal lies 17 meV per atom above another structure of this formula, one from the Materials Project in space group Pnma."]}, "run_times": {"this_property": ["Our DFT code, r²SCAN single point with density of states (20 atoms, 5×5×5 k-mesh, 1,100-point k-mesh for the density of states): 31 s on 16 vCPUs (AMD EPYC)."]}}